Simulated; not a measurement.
{"formula": "SrMn3Br8", "space_group": "R-3m", "property": "relaxed structure and formation energy", "method": {"name": "r²SCAN+U+rVV10 (U = 1.7 eV on Mn)", "program": "dft", "known_error": "On oxides and halides with a U in our tests, it missed measured formation enthalpies by 0.03 eV per atom and volumes by 2% on average. Its competing phases and elements may have used any of our builds. Put on one zero, their energies agreed within 0.13 meV per atom in nine of ten, but about one magnetic run in fifty ended in another state."}, "notes": ["A learned potential took the relaxation's first steps, and DFT finished it. No distortion of lower symmetry was looked for, except any that an order of spins or orbitals brings, so the crystal may be unstable against one.", "The hull is built from a list of measured and predicted phases of these elements, in the same method. Most of those were relaxed by a learned potential and then loosely by DFT, which in a few left the potential's cell as it was.", "The energies of the metals with a U, and of O₂, F₂ and Cl₂, each have a shift that is fitted to measured formation enthalpies.", "A label such as Br1 counts that element's sites, in the structure's order.", "Our list of phases has no other structure of this formula, so none was compared.", "Its gap is called direct or indirect in the zone of the magnetic cell, which is twice as large as the crystal's primitive cell and folds its bands.", "In our tests on five chlorides and bromides, the gap in r²SCAN with a U was up to 1.5 eV too narrow.", "r²SCAN+U+rVV10 can choose the wrong magnetic order, or give one to a crystal that really has none."], "structure": {"cell": {"a": 8.063, "c": 18.76}, "sites": [["Sr", "3a", 0, 0, 0], ["Mn", "9e", 0.5, 0, 0], ["Br", "6c", 0, 0, 0.2533], ["Br", "18h", 0.152, 0.848, 0.5846]], "relaxed_in": "r²SCAN+U+rVV10 (U = 1.7 eV on Mn)", "before_relaxation": {"source": "a calculated one from the Alexandria database", "space_group": "C2/m", "cell": {"a": 14.076, "b": 8.125, "c": 8.53, "beta": 124.17}, "sites": [["Sr", "2a", 0, 0, 0], ["Mn", "2b", 0, 0.5, 0], ["Mn", "4e", 0.25, 0.25, 0], ["Br", "4i", 0.2567, 0, 0.2186], ["Br", "4i", 0.2619, 0, 0.79], ["Br", "8j", 0.0167, 0.2732, 0.7812]]}}, "values": {"formation_energy_eV_per_atom": -1.501, "energy_above_hull_meV_per_atom": 50, "band_gap_eV": 3.83, "gap_is_direct": true, "least_direct_gap_eV": 3.83, "density_g_per_cm3": 4.21, "volume_Å3_per_atom": 29.34, "magnetic_order": "antiferromagnetic", "kind_of_order_is_decided_in_this_method": true, "net_moment_μB_per_formula_unit": 0.0, "dimensions_of_bonding": 2, "is_polar": false, "nearest_neighbours_Å": {"Mn–Br": 2.71, "Sr–Br": 2.96}, "neighbours": {"Sr": "6 Br at 2.96 Å [SrBr₆ octahedron, angles 85 to 95°]", "Mn": "6 Br (4 at 2.71 and 2 at 2.77 Å) [MnBr₆ octahedron, angles 85 to 95°]", "Br1": "3 Mn at 2.77 Å", "Br2": "2 Mn at 2.71 Å and 1 Sr at 2.96 Å"}, "lowest_mixture_of_other_formulas": [{"formula": "MnBr2", "space_group": "P-3m1", "share_of_atoms": 0.625, "formation_energy_eV_per_atom": -1.259, "structure_is_from": "the Materials Project"}, {"formula": "Sr2MnBr6", "space_group": "P2_1/c", "share_of_atoms": 0.375, "formation_energy_eV_per_atom": -2.037, "structure_is_from": "Alexandria"}], "energy_above_that_mixture_meV_per_atom": 50}, "notes_on_the_results": {"notes": ["The crystal's relaxation began in space group C2/m with 12 atoms in the primitive cell, and ended within 0.03 Å of the higher symmetry of space group R-3m.", "Through its 6 Br, Sr shares edges with 6 Mn. Through its 6 Br, Mn shares edges with 2 Sr and 4 Mn.", "The strongest bonds, judged by their lengths, form layers, and the shortest contact between those is Br–Br at 3.82 Å.", "The formation energy is relative to fcc Sr (ferromagnetic in r²SCAN+rVV10, unlike the real metal; the moments lower that metal by about 8 meV per Sr atom), Mn's fitted energy and solid Br₂.", "Occupations of the d shells' natural orbitals, out of 1 for each spin, with U = 1.7 eV on Mn: Mn, majority 1.00 × 5 and minority 0.10, 0.09, 0.02 × 3."]}, "run_times": {"relaxation_and_ground_state": ["The learned potential PET-OMat, first guess at the structure, which DFT may not use (12 atoms): 7 s on 4 vCPUs (Intel Xeon).", "r²SCAN+U+rVV10 single point, 4 runs (12 atoms, spin-polarised): from 12 s (3×3×3 k-mesh) to 16 s (30 k-points, light settings) on 4 vCPUs, summing to 56 s.", "r²SCAN+U+rVV10 single point, 11 runs (spin-polarised, light settings): from 4 s (12 atoms, 24 k-points) to 14 s (24 atoms, 24 k-points) on 16 vCPUs (Intel Xeon), summing to 90 s.", "r²SCAN+U+rVV10 relaxation, 7 runs (spin-polarised): from 9 s (12 atoms, 3×3×3 k-mesh, 2 steps) to 57 s (24 atoms, 60 k-points, 2 steps) on 16 vCPUs (Intel Xeon), summing to 2.6 min.", "r²SCAN+U+rVV10 single point with band energies, 2 runs (24 atoms, 60 k-points, spin-polarised): 36 s (bands at 6 k-points) and 47 s (bands at 58 k-points) on 16 vCPUs (Intel Xeon).", "Together these used 92 vCPU-minutes."]}}